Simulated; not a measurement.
{"formula": "NiO", "space_group": "Fm-3m", "property": "sound speeds, the Debye temperature, and rough estimates of the thermal conductivity", "method": {"name": "Christoffel's equation for sound, starting from the crystal as relaxed in LAK", "program": "VASP 6.6.1", "in_general": "The elastic constants, from strained cells in the ground state's own method, give the speeds and the Debye temperature. Cahill's model gives the conductivity of a glass, and Slack's formula a rough one for the crystal, with no scattering calculated and the anharmonicity guessed from Poisson's ratio. In our test on 51 measured crystals, with r²SCAN's elastic constants, Slack's was typically off by a factor of 2.6, either way. The ground state's own program gives the stresses. Our own scripts fit the elastic constants to them, and apply the published formulas."}, "caution": "Some of these results are doubtful; see the notes after them.", "structure": {"cell": {"a": 4.224}, "sites": [["Ni", "4a", 0, 0, 0], ["O", "4b", 0.5, 0.5, 0.5]], "relaxed_in": "LAK", "starting_structure": "a measured one from the Crystallography Open Database"}, "values": {"longitudinal_sound_speed_of_a_polycrystal_in_km/s": null, "shear_sound_speed_of_a_polycrystal_in_km/s": null, "Debye_mean_of_the_sound_speeds_in_km/s": null, "highest_sound_speed_in_any_direction_in_km/s": null, "lowest_sound_speed_in_any_direction_in_km/s": null, "acoustic_impedance_of_a_polycrystal_in_MRayl": null, "Debye_temperature_from_the_elastic_constants_in_K": null, "least_lattice_thermal_conductivity_at_300_K_by_Cahill's_model_in_W/(m_K)": null, "lattice_thermal_conductivity_at_300_K_by_Slack's_formula_in_W/(m_K)": null}, "notes_on_the_results": {"notes": ["Sound, from the elastic constants by VASP's LAK: not settled. A strained cell lies 0.2 meV per atom lower than it would if its stress were linear in the strain, so the stresses give no reliable elastic constants. That can happen where a strain lets an open shell's orbitals or spins settle into another state, or where the crystal is near an instability."]}, "run_times": {"this_calculation": ["The learned potential PET-OMat, finite-difference Hessian to precondition DFT's relaxation, 5 runs (4 atoms): 1 s each on 4 vCPUs (AMD EPYC), summing to 5 s.", "VASP, LAK relaxation in a fixed cell for the elastic constants, 5 runs (4 atoms, 500 k-points, spin-polarised, 1 step): 93 s to 2.3 min each on 16 vCPUs, summing to 9.8 min.", "Together these used 2.6 vCPU-hours."]}}